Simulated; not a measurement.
{"formula": "ScNi5", "space_group": "Cmmm", "property": "Bader charges", "method": {"name": "r²SCAN, with Bader's analysis of the density", "program": "our DFT code", "known_error": "In our tests on over 100 crystals, our DFT code's and VASP's mean charges of an element differed by 0.01 e in the median, and by about 0.3 e at most, in perchlorates, where our DFT code's match a calculation with all the electrons."}, "notes": ["Sites are numbered by element in the order of the structure's list, and are given only where an element's atoms differ by 0.05 e or more.", "A Bader charge is not an oxidation state: in a salt it's usually smaller, and in an alloy it also counts how the atoms share the space.", "Our own script averages the atoms' charges, and gives any maximum of the density on a bond between two like atoms of a non-metal or metalloid to those atoms.", "Electrons between the atoms, as in an electride, count as an atom's unless the density has a maximum there.", "The remaining notes are on the crystal's structure and ground state.", "r²SCAN can give a metal moments that are too large, or that the real one lacks, and can choose the wrong order."], "caution": "The crystal's structure or ground state is in some doubt; see the notes after the results.", "structure": {"cell": {"a": 3.612, "b": 10.843, "c": 3.617}, "sites": [["Sc", "2a", 0, 0, 0], ["Ni", "2c", 0.5, 0, 0.5], ["Ni", "4i", 0, 0.3281, 0], ["Ni", "4j", 0, 0.176, 0.5]], "relaxed_in": "r²SCAN", "starting_structure": "a calculated one from the Alexandria database"}, "values": {"mean_charges_e": {"Sc": 1.51, "Ni": -0.3}, "charges_of_unlike_sites_e": {"Ni1": -0.49, "Ni2": -0.24, "Ni3": -0.27}, "mean_basin_volumes_Å3": {"Sc": 9.2, "Ni": 12.3}}, "ground_state": {"method": "r²SCAN", "program": "our DFT code", "energy_above_hull_meV_per_atom": 71, "magnetic_order": "ferromagnetic"}, "notes_on_the_results": {"notes": ["The remaining notes are on the crystal's structure and ground state.", "Another structure of this formula, a measured one (COD 1523295) in space group P6/mmm, lies 58 meV per atom below the crystal."]}, "run_times": {"this_property": ["Our DFT code, r²SCAN single point with Bader charges (6 atoms, 1,200 k-points, spin-polarised): 3.5 min on 4 vCPUs (Intel Xeon)."]}}